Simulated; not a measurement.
{"formula": "Rb2AgCl3", "space_group": "Pnma", "property": "band gap", "method": {"name": "HSE06, without phonons or spin–orbit coupling, but for the values that name the coupling", "program": "dft", "known_error": "In our tests on ten ionic halides to which it gave 4 to 6 eV, HSE06 was 1.1 to 2.6 eV narrower than the measured band gap."}, "values": {"band_gap_eV": 4.51, "gap_type": "direct", "valence_top_at": "Γ", "conduction_bottom_at": "Γ", "least_direct_gap_eV": 4.51, "band_gap_with_spin_orbit_eV": 4.45}, "structure": {"cell": {"a": 9.065, "b": 4.446, "c": 17.639}, "sites": [["Rb", "4c", 0.0723, 0.25, 0.2122], ["Rb", "4c", 0.2434, 0.25, 0.9584], ["Ag", "4c", 0.1231, 0.25, 0.6328], ["Cl", "4c", 0.0057, 0.25, 0.4023], ["Cl", "4c", 0.1925, 0.25, 0.7752], ["Cl", "4c", 0.3831, 0.25, 0.5732]], "relaxed_in": "r²SCAN+rVV10", "starting_structure": "a measured one from the Crystallography Open Database"}, "ground_state": {"method": "r²SCAN+rVV10", "program": "dft", "energy_above_hull_meV_per_atom": 0, "band_gap_eV": 3.49, "magnetic_order": "none"}, "notes_on_the_results": {"notes": ["The gap with spin–orbit coupling is HSE06's, less the 0.06 eV that the coupling takes from the gap in r²SCAN on this structure."]}, "run_times": {"this_property": ["HSE06 single point with band energies (24 atoms, 10 k-points, bands at 6 k-points): 33 s on 32 vCPUs (AMD EPYC).", "r²SCAN single point (24 atoms, 12 k-points): 18 s on 4 vCPUs (AMD EPYC).", "r²SCAN single point (24 atoms, 56 k-points): 13 s on 16 vCPUs (AMD EPYC).", "r²SCAN single point with band energies (24 atoms, 12 k-points, bands at 32 k-points): 14 s on 16 vCPUs (AMD EPYC).", "r²SCAN single point with band energies (24 atoms, 12 k-points, bands at 4 k-points): 19 s on 4 vCPUs (AMD EPYC).", "r²SCAN+SOC single point with band energies (24 atoms, 12 k-points, with a search for the band edges over many further k-points): 30 s on 16 vCPUs (AMD EPYC).", "Together these used 35 vCPU-minutes.", "Of these, the runs added for a study of the band edges with spin–orbit coupling (methods run: r²SCAN, r²SCAN+SOC) used 18 vCPU-minutes.", "A calculation may also rest on runs that weren't added for it."]}}